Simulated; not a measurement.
{"material": "amorphous SiO₂/largely crystalline HfO₂ with an oxide layer of 75% Mg and 25% Ta", "family": "dipole layers between amorphous silica and largely crystalline hafnia", "design": {"dopant": "Mg", "codopant": "Ta", "share": 25}, "added_cations_1e14_per_cm2": {"Mg": 5.44, "Ta": 1.81}, "method": "Learned potentials made this structure. NEP89 quenched the two films, and PET-MAD relaxed them, and then, with every mass set to 25 u, melted the middle of the stack at 5000 K, held it at 3200 K for 4.5 ps, cooled it to 1400 K in 9 ps and then to 100 K, and relaxed it. r²SCAN at 500 eV (PAW, Γ point, dipole correction) then relaxed it for up to 12 steps, towards 0.12 eV/Å. Atoms tagged 0 stayed where the potentials put them, and those tagged 2 moved as one body. The undoped stacks' and crystalline oxides' values were calculated beforehand in the DFT code, with the same PAW files. A threshold shift is the vacuum step of a blank, which is the same stack with a layer of HfO₂, less this stack's.", "check_against_measurements": "This method missed its check: for six elements, differences between mean shifts were 0.32 V off, where 0.25 was allowed and predicting no change gives 0.44. That supports a large change's direction, and not its size. The other quantities are unchecked.", "limits": "There is no silicon channel, gate metal or fixed charge, and the layer was put at the interface by hand. The potentials have no explicit long-range electrostatics. PET-MAD's energies favour large dipoles more than r²SCAN's do, so it probably exaggerates differences between layers. The slab's free faces can set its gap. The melt's height is fixed by an assumed volume for each oxide, which the added thickness mostly repeats.", "note": "This is one small glass. Its step scatters from glass to glass by 0.6 to 1.2 V, depending on the layer, so only the mean of many is a prediction. A state's shares are as the DFT code divides it among the atoms, and another division would give other shares.", "zero_of_the_shifts": "The blank only adds HfO₂ to HfO₂, which should shift nothing, yet its vacuum step lies 0.26 ± 0.05 V from that of the stack with no layer, for an unknown cause. So the zero of these shifts is unsure by about that much, and those from the blank were mostly more negative than the measured ones.", "threshold_shift_of_all_cells_V": {"mean": -0.267, "standard_error": 0.081, "cells": 128, "mean_from_the_stack_with_no_layer": -0.003}, "r2SCAN": {"vacuum_step_hafnia_less_silica_eV": -1.166, "slab_gap_eV": 3.98, "highest_filled_state_shares": {"O": 0.95, "Si": 0.0, "Hf": 0.04, "Mg": 0.0, "Ta": 0.0}, "lowest_empty_state_shares": {"O": 0.37, "Si": 0.02, "Hf": 0.05, "Mg": 0.02, "Ta": 0.54}, "threshold_shift_V": -1.22, "largest_force_left_eV_per_angstrom": 0.116, "dopants": {"Mg": {"effective_coordination_number": 3.95, "oxygen_bond_angstrom": 2.025, "share_of_its_oxygens_on_Si": 0.52, "share_of_its_oxygens_on_Hf": 0.52}, "Ta": {"effective_coordination_number": 5.42, "oxygen_bond_angstrom": 1.965, "share_of_its_oxygens_on_Si": 0.4, "share_of_its_oxygens_on_Hf": 0.5}}, "Si_O_Si_bridges": 41, "oxygens_on_one_Si": 14, "O_O_bonds": 0}, "structure_from_the_learned_potentials": {"cell_angstrom": [10.5, 10.5, 29.0], "elements": "O Si Si Si O O O Si O O O Si Si O Si O Si Si Si O Si O O Si O O O Si Si O O O O O Si O O Si O O Si O O O O Si O O Si O O O O Si O Si O O O Si Si O O Si O O O O O O O O Hf O O Hf O O O O Hf O O Hf Hf O Hf O O O Hf O Hf O O O O O Hf O Hf O O O Hf O O Hf O O Hf Hf O O Hf O O O O Hf Hf O O O O Hf O Hf O O Hf O O O Hf O O O Hf O Hf O O Hf Mg O O O O Mg Mg O O Mg Mg O O Ta O O Ta O Mg", "tags": "1110001111100100011011100101100111000101100000110010101100000111001000012121221112122112221111122121211122121111212222112211112222121122222211211111111111111111111", "positions_angstrom": [[4.341, 5.026, 12.464], [4.226, 3.636, 11.645], [6.695, 6.975, 9.395], [1.159, 3.825, 6.219], [6.919, 7.622, 6.235], [6.469, 1.469, 6.457], [10.0, 4.372, 10.232], [2.459, 2.9, 13.647], [10.292, 1.807, 12.77], [7.119, 0.687, 11.315], [3.656, 8.72, 11.663], [8.874, 3.632, 6.545], [10.361, 4.846, 8.72], [7.852, 5.665, 15.942], [3.841, 4.795, 6.023], [1.033, 4.197, 7.806], [7.846, 0.888, 7.134], [8.171, 1.246, 10.181], [3.403, 9.869, 10.496], [4.77, 3.497, 5.624], [8.346, 4.417, 10.522], [9.741, 0.775, 10.319], [0.792, 5.5, 16.058], [8.081, 8.376, 7.119], [1.217, 0.791, 8.456], [7.573, 5.589, 9.75], [1.856, 8.238, 7.637], [5.659, 1.017, 11.983], [0.506, 10.475, 9.659], [8.982, 2.022, 6.838], [10.392, 9.069, 9.089], [6.05, 7.414, 10.752], [2.839, 2.883, 12.075], [5.478, 2.652, 11.994], [2.26, 1.358, 7.353], [3.602, 4.779, 7.622], [3.718, 9.927, 8.847], [8.932, 0.288, 16.094], [2.317, 4.683, 5.431], [7.952, 2.872, 10.25], [0.434, 0.795, 13.785], [7.567, 8.204, 8.678], [1.594, 2.268, 6.205], [10.159, 4.002, 5.593], [4.715, 6.122, 5.702], [6.066, 3.047, 6.507], [5.42, 0.31, 13.454], [4.369, 0.561, 11.073], [0.318, 7.854, 8.113], [0.245, 6.421, 8.886], [1.786, 10.207, 10.659], [8.157, 9.908, 6.578], [3.194, 6.01, 14.912], [4.162, 3.597, 8.565], [1.994, 1.382, 14.051], [1.095, 8.499, 14.48], [7.372, 3.883, 5.983], [3.384, 2.216, 8.166], [7.768, 0.681, 8.719], [3.17, 9.232, 7.47], [5.41, 7.195, 6.711], [4.105, 4.005, 10.093], [8.368, 4.737, 12.132], [1.602, 5.671, 14.704], [5.585, 6.609, 8.226], [2.811, 0.039, 6.577], [10.202, 0.819, 15.232], [9.612, 7.793, 6.992], [8.996, 4.578, 7.867], [4.389, 8.449, 6.779], [5.712, 3.369, 8.079], [6.954, 0.044, 17.959], [4.203, 0.115, 23.14], [1.77, 5.543, 19.712], [5.675, 0.116, 21.756], [5.863, 8.926, 18.127], [2.91, 8.873, 23.513], [8.196, 7.115, 21.561], [7.028, 3.774, 17.842], [9.885, 7.09, 17.793], [3.061, 0.27, 19.459], [8.199, 3.616, 21.562], [9.596, 8.938, 19.516], [4.203, 3.616, 23.143], [6.787, 5.369, 22.047], [1.768, 8.768, 19.884], [8.77, 7.517, 16.098], [5.67, 7.117, 21.753], [0.104, 1.866, 23.564], [0.104, 8.867, 23.566], [8.109, 3.481, 16.124], [7.028, 5.518, 19.88], [8.336, 3.464, 19.442], [0.173, 8.522, 15.842], [9.53, 1.854, 19.45], [2.95, 0.117, 21.555], [5.351, 8.865, 23.569], [4.315, 5.109, 19.309], [9.455, 3.616, 23.144], [9.615, 3.561, 17.462], [1.537, 5.37, 22.041], [1.759, 1.861, 20.001], [1.728, 0.127, 17.958], [1.026, 6.963, 13.865], [1.54, 1.868, 22.04], [0.419, 7.119, 21.751], [7.066, 8.783, 19.939], [6.79, 1.866, 22.049], [4.271, 9.134, 19.353], [2.119, 7.538, 17.668], [0.484, 5.13, 18.03], [8.531, 7.152, 19.493], [5.675, 3.617, 21.756], [7.302, 7.358, 17.777], [1.539, 8.868, 22.039], [0.424, 0.118, 21.75], [0.102, 5.368, 23.566], [5.348, 5.367, 23.569], [9.519, 5.24, 19.489], [3.082, 3.472, 19.437], [9.453, 7.117, 23.143], [8.201, 0.11, 21.563], [5.032, 4.936, 16.422], [4.669, 7.141, 17.888], [4.134, 1.865, 19.004], [8.285, 0.209, 19.427], [2.948, 3.618, 21.559], [9.458, 0.114, 23.142], [8.162, 5.369, 23.517], [8.164, 1.868, 23.518], [0.624, 8.928, 18.119], [2.908, 5.372, 23.512], [7.793, 1.459, 15.828], [7.09, 1.885, 20.002], [6.789, 8.867, 22.046], [2.944, 7.126, 21.557], [0.423, 3.619, 21.751], [2.912, 1.869, 23.512], [4.2, 7.118, 23.141], [5.352, 1.866, 23.569], [3.155, 7.158, 19.356], [1.725, 3.516, 17.98], [8.162, 8.866, 23.519], [5.899, 5.512, 18.163], [0.576, 1.824, 18.241], [3.758, 3.24, 14.529], [9.132, 4.129, 14.471], [8.745, 7.096, 14.089], [5.136, 9.213, 16.248], [4.794, 6.989, 12.041], [3.619, 7.832, 16.217], [0.62, 9.694, 13.442], [6.568, 3.907, 14.538], [6.3, 10.462, 15.309], [10.059, 3.665, 12.846], [9.595, 0.07, 17.563], [1.411, 4.211, 13.809], [4.862, 4.819, 14.619], [5.99, 6.318, 13.812], [8.101, 9.438, 15.632], [7.806, 5.514, 13.91], [2.661, 8.837, 14.766], [3.584, 9.891, 13.395]]}, "structure_after_r2SCAN": {"cell_angstrom": [10.5, 10.5, 29.0], "elements": "O Si Si Si O O O Si O O O Si Si O Si O Si Si Si O Si O O Si O O O Si Si O O O O O Si O O Si O O Si O O O O Si O O Si O O O O Si O Si O O O Si Si O O Si O O O O O O O O Hf O O Hf O O O O Hf O O Hf Hf O Hf O O O Hf O Hf O O O O O Hf O Hf O O O Hf O O Hf O O Hf Hf O O Hf O O O O Hf Hf O O O O Hf O Hf O O Hf O O O Hf O O O Hf O Hf O O Hf Mg O O O O Mg Mg O O Mg Mg O O Ta O O Ta O Mg", "tags": "1110001111100100011011100101100111000101100000110010101100000111001000012121221112122112221111122121211122121111212222112211112222121122222211211111111111111111111", "positions_angstrom": [[4.298, 5.182, 12.395], [4.198, 3.78, 11.609], [6.69, 6.989, 9.379], [1.159, 3.825, 6.219], [6.919, 7.622, 6.235], [6.469, 1.469, 6.457], [9.966, 4.421, 10.244], [2.349, 3.162, 13.57], [10.229, 2.124, 12.588], [7.092, 0.779, 11.296], [3.708, 8.864, 11.658], [8.874, 3.632, 6.545], [10.361, 4.846, 8.72], [7.736, 6.035, 15.746], [3.841, 4.795, 6.023], [1.033, 4.197, 7.806], [7.846, 0.888, 7.134], [8.173, 1.28, 10.165], [3.405, 9.973, 10.48], [4.77, 3.497, 5.624], [8.289, 4.461, 10.451], [9.729, 0.777, 10.312], [0.642, 5.905, 15.845], [8.081, 8.376, 7.119], [1.217, 0.791, 8.456], [7.545, 5.594, 9.622], [1.856, 8.238, 7.637], [5.633, 1.183, 11.915], [0.497, 10.482, 9.657], [8.982, 2.022, 6.838], [10.392, 9.069, 9.089], [6.092, 7.403, 10.762], [2.798, 3.057, 12.022], [5.465, 2.813, 11.928], [2.26, 1.358, 7.353], [3.602, 4.779, 7.622], [3.718, 9.927, 8.847], [8.788, 0.642, 15.888], [2.317, 4.683, 5.431], [7.955, 2.904, 10.19], [0.329, 1.087, 13.605], [7.567, 8.204, 8.678], [1.594, 2.268, 6.205], [10.159, 4.002, 5.593], [4.715, 6.122, 5.702], [6.066, 3.047, 6.507], [5.372, 0.546, 13.397], [4.349, 0.713, 10.999], [0.318, 7.854, 8.113], [0.245, 6.421, 8.886], [1.786, 10.258, 10.652], [8.157, 9.908, 6.578], [3.078, 6.315, 14.727], [4.162, 3.597, 8.565], [1.851, 1.672, 13.988], [0.945, 8.798, 14.247], [7.372, 3.883, 5.983], [3.384, 2.216, 8.166], [7.768, 0.681, 8.719], [3.17, 9.232, 7.47], [5.41, 7.195, 6.711], [4.083, 4.101, 10.053], [8.217, 4.904, 12.022], [1.487, 5.997, 14.503], [5.585, 6.609, 8.226], [2.811, 0.039, 6.577], [10.061, 1.114, 15.028], [9.612, 7.793, 6.992], [8.996, 4.578, 7.867], [4.389, 8.449, 6.779], [5.712, 3.369, 8.079], [6.761, 0.456, 17.699], [4.048, 0.573, 22.923], [1.621, 5.992, 19.528], [5.521, 0.574, 21.538], [5.698, 9.318, 17.916], [2.756, 9.331, 23.296], [8.041, 7.573, 21.344], [6.954, 4.226, 17.656], [9.724, 7.52, 17.592], [2.893, 0.717, 19.236], [8.044, 4.074, 21.345], [9.438, 9.358, 19.337], [4.048, 4.074, 22.926], [6.632, 5.827, 21.83], [1.61, 9.224, 19.671], [8.629, 7.893, 15.869], [5.516, 7.575, 21.536], [-0.051, 2.324, 23.346], [-0.051, 9.325, 23.349], [8.04, 3.865, 15.964], [6.883, 5.972, 19.688], [8.233, 3.883, 19.246], [0.009, 8.838, 15.591], [9.388, 2.247, 19.218], [2.795, 0.575, 21.338], [5.196, 9.323, 23.352], [4.182, 5.559, 19.168], [9.3, 4.074, 22.927], [9.548, 3.968, 17.291], [1.382, 5.828, 21.824], [1.613, 2.325, 19.774], [1.554, 0.563, 17.74], [0.914, 7.262, 13.618], [1.386, 2.326, 21.823], [0.264, 7.577, 21.534], [6.895, 9.229, 19.706], [6.636, 2.324, 21.832], [4.097, 9.57, 19.117], [1.937, 7.909, 17.496], [0.378, 5.599, 17.839], [8.377, 7.578, 19.28], [5.52, 4.075, 21.539], [7.139, 7.746, 17.557], [1.385, 9.326, 21.822], [0.269, 0.576, 21.533], [-0.053, 5.826, 23.349], [5.194, 5.825, 23.352], [9.384, 5.681, 19.276], [2.966, 3.91, 19.229], [9.298, 7.575, 22.926], [8.046, 0.568, 21.346], [4.83, 5.209, 16.353], [4.515, 7.537, 17.7], [3.989, 2.294, 18.79], [8.097, 0.636, 19.194], [2.793, 4.077, 21.342], [9.303, 0.572, 22.925], [8.007, 5.827, 23.3], [8.009, 2.326, 23.301], [0.459, 9.355, 17.939], [2.753, 5.83, 23.295], [7.698, 1.853, 15.654], [6.95, 2.325, 19.768], [6.634, 9.325, 21.829], [2.789, 7.584, 21.34], [0.268, 4.077, 21.534], [2.757, 2.327, 23.295], [4.045, 7.576, 22.924], [5.197, 2.324, 23.352], [3.009, 7.586, 19.17], [1.635, 4.0, 17.76], [8.007, 9.324, 23.302], [5.764, 5.923, 17.993], [0.452, 2.31, 18.023], [3.627, 3.508, 14.481], [9.046, 4.509, 14.323], [8.587, 7.434, 13.852], [4.932, 9.589, 16.046], [4.747, 7.148, 12.0], [3.444, 8.179, 16.062], [0.48, 9.997, 13.225], [6.457, 4.228, 14.446], [6.164, 10.882, 15.271], [9.982, 3.975, 12.718], [9.415, 0.416, 17.364], [1.323, 4.506, 13.657], [4.734, 5.083, 14.545], [5.83, 6.615, 13.744], [7.942, 9.804, 15.429], [7.669, 5.844, 13.726], [2.492, 9.122, 14.61], [3.642, 10.053, 13.367]]}, "run_times": ["melt and quench of 2 cells with the learned potential PET-MAD, 64 runs (163 atoms): 2,509 to 5,820 s each on 4 vCPUs (AMD EPYC, Intel Xeon).", "r²SCAN relaxation, 128 runs (163 atoms): 96 to 949 s each on 16 vCPUs (AMD EPYC, Intel Xeon).", "HSE06 single point, 4 runs (163 atoms): 372 to 1,101 s each on 16 vCPUs (AMD EPYC, Intel Xeon)."]}